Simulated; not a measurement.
{"formula": "Cu(SO2)2(PF6)2", "space_group": "Fdd2", "property": "band gap", "method": {"name": "HSE06, without phonons or spin–orbit coupling", "program": "dft", "known_error": "In our tests on nine magnetic oxides of copper, HSE06's gap was always wider than the measured one, by 1.4 eV on average."}, "notes": ["The least direct gap is taken within one spin.", "Excitations within a partly filled d shell can absorb light far below this gap.", "Coordinates of k are in the reciprocal axes of the conventional cell.", "The remaining notes are on the crystal's structure and ground state.", "r²SCAN binds monovalent Cu in oxides too weakly against divalent Cu and the metal, by about 0.1 eV for each Cu atom in our test against measurement. So it makes Cu₂O unstable against CuO and Cu, though the real one is stable.", "r²SCAN can choose the wrong magnetic order, or give one to a crystal that really has none."], "caution": "The crystal's structure or ground state is in some doubt; see the notes after the results.", "values": {"band_gap_eV": 4.34, "gap_type": "between opposite spins", "valence_top_at": "zone-boundary point k = (0.5, 0.5, 0.5)", "conduction_bottom_at": "Γ", "least_direct_gap_eV": 4.58, "least_direct_gap_at": "zone-boundary point k = (0.5, 0.5, 0.5)", "sizes_of_the_largest_moments_within_atomic_spheres_μB": {"Cu": 0.83}}, "structure": {"cell": {"a": 14.464, "b": 17.765, "c": 8.763}, "sites": [["Cu", "8a", 0, 0, -0.0395], ["P", "16b", 0.0979, 0.1959, 0.9108], ["S", "16b", 0.0979, 0.1608, 0.4186], ["O", "16b", 0.0682, 0.1086, 0.3052], ["O", "16b", 0.0811, 0.4653, 0.6235], ["F", "16b", 0.0187, 0.2078, 0.0366], ["F", "16b", 0.0246, 0.1918, 0.7772], ["F", "16b", 0.0676, 0.4326, 0.0489], ["F", "16b", 0.0731, 0.4481, 0.3085], ["F", "16b", 0.1089, 0.2853, 0.8951], ["F", "16b", 0.0921, 0.1055, 0.9416]], "relaxed_in": "r²SCAN", "starting_structure": "a calculated one from the Open Quantum Materials Database"}, "ground_state": {"method": "r²SCAN", "program": "dft", "energy_above_hull_meV_per_atom": 34, "band_gap_eV": 1.49, "magnetic_order": "ferromagnetic", "kind_of_order_is_decided_in_this_method": false}, "notes_on_the_results": {"notes": ["The valence top is in the majority spin, and the conduction bottom in the other.", "The remaining notes are on the crystal's structure and ground state.", "The crystal's relaxation moved far from the starting structure.", "The magnetic order is undecided, since the lowest states are too close to rank with confidence."]}, "run_times": {"this_property": ["HSE06 single point with band energies (42 atoms, 3×3×3 k-mesh, bands at 4 k-points, spin-polarised): 2.0 min on 32 vCPUs (AMD EPYC)."]}}